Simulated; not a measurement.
{"film": "silicon-rich hydrogenated amorphous silicon nitride (SiN:H) with 13% H", "guest": "Ir", "charge": "+1", "method": "Plane-wave PAW DFT in our DFT code, at Γ, in fixed periodic cells with one added atom of the guest. Many starts were proposed by a learned potential, and r²SCAN found every structure here, with a cutoff of 330 eV, coarse grids and a held total spin. Energies are single points at those structures, with a free spin and the program's search for lower electronic states, in r²SCAN, r²SCAN+rVV10 and PBEsol at 570 eV, and in HSE06 and DD-PBE0 at 510 eV. (The cutoffs are smooth, and the program's warnings quote their upper ends, 10% higher.) Another method may prefer another site, spin or path than r²SCAN's. DD-PBE0 is PBE0 with 1/ε∞ of exact exchange, here 0.25. A full shell with a wide gap was tested for a magnetic state only in r²SCAN. There is no spin–orbit coupling, and no thermal or zero-point term. A cell's highest filled and lowest empty Kohn–Sham levels are given where they lie at the guest, shifted for its images, which can put them outside the gap.", "cells": "The film is modelled by 5 periodic cells, with no surface, which were chosen from 12 for a low energy and a wide gap. Each was built from chosen groups, with no dangling bond, by Wooten, Winer and Weaire's bond switching on our own rough springs, at a chosen 2.6 g/cm³, so its chemistry is assumed, and a deposited film has more defects. The learned potential PET-MAD-S 1.6 then relaxed each, with or without a brief anneal, and kept whichever of 50 or more local disturbances lowered it, and r²SCAN+rVV10 relaxed it to zero stress. This record uses 2 of them.", "check_against_measurements": "This film and charge haven't been checked. In the method's main check, which it missed, singly charged ions' barriers in SiO₂ and As₂Se₃ were about a quarter too low. Six looser comparisons were from 56% too low to 31% too high, and four disputed or doubtful measurements were missed by factors of 2 to 9.", "known_errors": "Cells' barriers scatter by a median 21% of their mean. A missed chain leaves a barrier too high, and a missed site too low. Searched twice as hard from another seed, 11 barriers under 2.8 eV moved by a mean of 7% (37% at worst). Higher ones are usually too high: 11 moved by a mean of 12% (39% at worst), mostly downwards. The RPA, at r²SCAN's structures, differed from 113 full shells' barriers by a mean of 4%, and VASP's r²SCAN from 14 barriers by 1%. In cells four times as large, 9 barriers at charge +1 moved by a mean of 1.4%, and 3 other saddles weren't found again. Real films have rarer and deeper traps, and other defects, than a few small cells do.", "film_alone": {"atoms_in_a_cell": {"Si": 52, "N": 56, "H": 16}, "density_g_per_cm3": 2.63, "r²SCAN_permittivity_at_Γ_as_a_median_of_three_cells": {"static": 7.06, "optical": 4.07}, "gap_at_Γ_eV": {"r²SCAN": 2.62, "r²SCAN+rVV10": 2.59, "PBEsol": 2.21, "HSE06": 3.29, "DD-PBE0": 4.03}, "flaws_summed_over_these_cells": {"Si with 3 bonds": 2}}, "definitions": "A cell's barrier is the highest top on the lowest chain of hops found that takes the guest from its lowest site to a site at least 10 Å away, and counts from the lowest site. The search, in r²SCAN, pulled the guest from the low sites in many directions, ran elastic bands between some of them, converged the saddles that mattered, and relaxed to both sides of each. The other methods were run only at the first site and r²SCAN's one or two highest tops, so they can miss their own highest. It's that atom's own barrier, with no field and no other defect. The charge is the whole cell's, and the barrier has no correction for its images. The film's strain energy is that of its atoms as they stand, with the guest taken away, over the untouched film. Its lasting change compares the last site with the first, each emptied and relaxed. Two of the film's atoms count as bonded up to 0.33 Å over their covalent radii's sum, unless both are Si, Ge, B or P and they share two or more N, O or C neighbours. A bond is listed as broken or made only if their distance also changes by over 0.5 Å, and a metal's contacts with metals, Si or Ge aren't listed.", "this_charge's_mean_energy_over_the_stablest_at_mid-gap_eV": {"r²SCAN": 0.85, "HSE06": 0.64}, "methods_spread_percent_of_r²SCAN's": 4, "methods_agree_on_the_cells'_order": true, "by_cell": {"cell 1": {"search": "11 paths that a learned potential proposed, 848 pulls (336 of them drawing together atoms of the film that had lost a bond) and 23 bands met 372 sites and 83 converged saddles, in 42,323 force calls, of which the last 14,589 gained little or nothing. It had gone on from a lower site that was found after it first ended.", "r²SCAN": {"lowest_site": {"film's_bonds_changed": {"broken": {"Si–Si": 2, "Si–N": 2}, "made": {"Si–N": 1}}, "neighbours_Å": "Si 2.21, N 2.29, Si 2.29, N 2.33, Si 2.38, Si 2.41, Si 2.46", "cell's_moment_μB": 0, "lowest_empty_level": {"over_the_film's_valence_edge_eV": 0.91, "share_on_the_guest": 0.16}, "film's_strain_energy_eV": 5.91, "atoms_within_3.6_Å_of_the_guest_xyz": "Si 0.83 -1.04 1.77; N -1.99 -1.06 0.39; Si -0.49 1.82 1.30; N -0.65 1.49 -1.67; Si 0.02 -1.49 -1.86; Si 2.21 -0.20 -0.94; Si 0.87 2.09 -0.96; Si -2.24 1.88 -0.92; N 1.81 -1.53 -2.00; N 2.29 1.40 -1.70; Si -3.19 0.18 0.36; Si -1.72 -2.19 1.62; N -0.39 -1.70 2.74; N -1.63 2.81 0.44; N -0.90 -0.71 -3.15; Si -0.48 0.94 -3.31; N 2.40 -1.09 2.37"}, "highest_top": {"distance_from_the_lowest_site_Å": 7.5, "film's_bonds_changed_since_then": {"broken": {"Si–N": 1, "Si–H": 1}, "made": {"Si–Si": 2, "Si–N": 3}}, "neighbours_Å": "H 1.52, N 2.00, Si 2.22", "cell's_moment_μB": 0, "highest_filled_level": {"over_the_film's_valence_edge_eV": -0.53, "share_on_the_guest": 0.58}, "film's_strain_energy_eV": 4.74, "atoms_within_3.6_Å_of_the_guest_xyz": "H 0.29 -0.24 1.48; N 1.42 1.41 0.06; Si 2.16 -0.52 -0.02; H -2.10 -0.09 1.08; H -2.30 -1.18 -0.45; N -1.91 0.20 2.04; Si 0.46 2.73 0.59; N 1.94 -2.17 -0.52; N -0.63 2.86 -0.79; H -2.62 1.29 -1.30; Si 2.53 1.71 -1.21; N 0.20 -2.74 1.84; N -0.14 -2.63 -2.23; N -0.21 1.14 -3.25; N 3.06 0.05 -1.60; N -0.38 2.71 2.12; Si -1.93 1.94 2.18; Si 1.52 -3.13 0.79; Si -0.02 2.65 -2.40; Si -2.32 2.63 -0.72"}, "hops": [{"top_eV": 4.37, "neighbours_at_the_top_Å": "Si 2.17, Si 2.21, Si 2.24, Si 2.50", "next_site_eV": 1.55, "neighbours_there_Å": "H 1.62, Si 2.24, N 2.30, Si 2.31, Si 2.31, Si 2.36, Si 2.40", "guest_moves_Å": 2.1, "film's_largest_move_Å": 1.6}, {"top_eV": 4.16, "neighbours_at_the_top_Å": "H 1.69, N 2.21, Si 2.38, Si 2.39, Si 2.56, Si 2.76", "next_site_eV": 1.26, "neighbours_there_Å": "H 1.54, H 1.57, N 2.30, Si 2.44, N 2.68, Si 2.77", "guest_moves_Å": 2.3, "film's_largest_move_Å": 1.7, "lesser_sites_passed": 2}, {"top_eV": 4.54, "neighbours_at_the_top_Å": "N 2.04, N 2.09, H 2.15, Si 2.48, N 2.71", "next_site_eV": 2.99, "neighbours_there_Å": "N 2.12, N 2.16, N 2.16, N 2.24, Si 2.48, Si 2.59, Si 2.92", "guest_moves_Å": 4.4, "film's_largest_move_Å": 1.5, "lesser_sites_passed": 5}, {"top_eV": 4.47, "neighbours_at_the_top_Å": "N 2.12, N 2.18, N 2.21, H 2.23, Si 2.36, N 2.67, Si 3.07", "next_site_eV": 3.34, "neighbours_there_Å": "H 1.57, N 2.20, N 2.22, N 2.30, Si 2.30", "guest_moves_Å": 0.4, "film's_largest_move_Å": 2.0}, {"top_eV": 4.82, "neighbours_at_the_top_Å": "H 1.52, N 2.00, Si 2.22", "next_site_eV": 2.06, "neighbours_there_Å": "H 1.54, H 1.82, N 2.11, N 2.15, Si 2.37, N 2.43, Si 2.48", "guest_moves_Å": 3.8, "film's_largest_move_Å": 3.5, "lesser_sites_passed": 3}, {"top_eV": 3.64, "top_is": "the highest point of a pull or a band, as no saddle converged", "neighbours_at_the_top_Å": "H 1.58, H 1.78, N 2.00, N 2.38, Si 2.42", "next_site_eV": 2.51, "neighbours_there_Å": "H 1.58, H 1.83, Si 2.30, N 2.31, Si 2.38, Si 2.43, N 2.52", "guest_moves_Å": 2.1, "film's_largest_move_Å": 1.8, "lesser_sites_passed": 1}], "film's_bonds_changed_at_the_end": {"broken": {"Si–N": 1, "Si–Si": 1, "Si–H": 1}, "made": {"Si–Si": 2, "Si–N": 3}}, "lasting_change_in_the_film_eV": 0.45}}, "cell 2": {"search": "9 paths that a learned potential proposed, 255 pulls (94 of them drawing together atoms of the film that had lost a bond) and 13 bands met 165 sites and 40 converged saddles, in 12,451 force calls, of which the last 7,360 gained little or nothing.", "r²SCAN": {"lowest_site": {"film's_bonds_changed": {"broken": {"Si–Si": 1, "Si–N": 1, "Si–H": 1}, "made": {"N–H": 1}}, "neighbours_Å": "H 1.72, Si 2.19, N 2.24, Si 2.34, Si 2.36, Si 2.37, Si 2.59", "cell's_moment_μB": 0, "film's_strain_energy_eV": 4.48, "atoms_within_3.6_Å_of_the_guest_xyz": "H -1.35 0.19 -1.04; Si 1.32 -1.63 0.62; N 1.21 1.32 -1.34; Si -1.10 -1.45 1.47; Si -0.78 1.81 1.30; Si 1.75 1.54 0.37; Si 0.15 -2.09 -1.52; H 0.54 2.10 -1.42; Si -2.29 -1.12 -0.54; N 0.20 -2.63 1.45; N 0.82 2.63 1.34; H -1.66 2.64 0.42; Si 1.12 0.47 -2.94; N 0.57 -1.20 -2.95; N -1.60 -2.43 -1.47"}, "highest_top": {"distance_from_the_lowest_site_Å": 3.9, "film's_bonds_changed_since_then": {"broken": {"N–H": 1}, "made": {"Si–Si": 1, "Si–N": 1, "Si–H": 1}}, "neighbours_Å": "N 2.18, Si 2.23, Si 2.26, N 2.29, Si 2.50, N 2.58, Si 2.60", "cell's_moment_μB": 0, "highest_filled_level": {"over_the_film's_valence_edge_eV": -0.38, "share_on_the_guest": 0.22}, "lowest_empty_level": {"over_the_film's_valence_edge_eV": 1.11, "share_on_the_guest": 0.34}, "film's_strain_energy_eV": 2.58, "atoms_within_3.6_Å_of_the_guest_xyz": "N 1.57 -1.34 -0.69; Si 2.20 0.06 0.35; Si -0.08 -1.91 -1.19; N -1.77 1.40 -0.40; Si -1.74 -1.39 1.14; N -0.85 1.37 2.02; Si 0.57 2.12 1.38; Si -2.23 0.79 1.15; H -2.28 1.04 -1.21; H -0.41 -1.49 -2.58; H 2.91 -0.52 1.49; N 0.18 3.35 0.21; Si -1.27 3.09 -0.67; N -0.94 -2.07 2.56; N 3.33 0.95 -0.61; Si 2.40 -1.36 -2.26"}, "hops": [{"top_eV": 2.78, "neighbours_at_the_top_Å": "H 1.71, N 2.07, Si 2.22, Si 2.39, Si 2.40, Si 2.52", "next_site_eV": 0.44, "neighbours_there_Å": "H 1.64, H 1.69, N 2.17, Si 2.30, Si 2.36, Si 2.48, Si 2.55", "guest_moves_Å": 0.4, "film's_largest_move_Å": 1.9}, {"top_eV": 3.76, "neighbours_at_the_top_Å": "H 1.61, H 1.79, H 1.91, N 2.28, Si 2.28, N 2.33", "next_site_eV": 1.68, "neighbours_there_Å": "H 1.64, H 1.74, H 1.80, H 1.97, N 2.12, Si 2.37", "guest_moves_Å": 1.8, "film's_largest_move_Å": 1.5, "lesser_sites_passed": 4}, {"top_eV": 3.5, "neighbours_at_the_top_Å": "H 1.57, H 1.60, H 1.74, Si 2.37, N 2.44, Si 2.83, Si 2.87", "next_site_eV": 1.91, "neighbours_there_Å": "H 1.56, H 1.62, H 1.90, N 2.21, Si 2.37", "guest_moves_Å": 1.8, "film's_largest_move_Å": 1.9, "lesser_sites_passed": 2}, {"neighbours_at_the_top_Å": "N 2.18, Si 2.23, Si 2.26, N 2.29, Si 2.50, N 2.58, Si 2.60", "next_site_eV": 1.4, "neighbours_there_Å": "H 1.55, H 1.56, Si 2.33, Si 2.39, N 2.44, N 2.59, Si 2.87", "guest_moves_Å": 5.8, "film's_largest_move_Å": 2.1, "lesser_sites_passed": 7}, {"top_eV": 3.89, "neighbours_at_the_top_Å": "N 2.07, N 2.15, Si 2.28, Si 2.35, Si 2.91", "next_site_eV": 1.66, "neighbours_there_Å": "H 1.65, Si 2.20, Si 2.23, N 2.34, Si 2.45, N 2.52", "guest_moves_Å": 3.5, "film's_largest_move_Å": 1.8, "lesser_sites_passed": 5}, {"top_eV": 4.04, "neighbours_at_the_top_Å": "H 1.54, N 2.12, Si 2.19, Si 2.27, Si 2.45", "next_site_eV": 2.89, "neighbours_there_Å": "H 1.54, Si 2.19, N 2.21, N 2.24, N 2.27, Si 2.29, Si 2.99", "guest_moves_Å": 1.6, "film's_largest_move_Å": 1.2}], "film's_bonds_changed_at_the_end": {"broken": {"Si–N": 2, "Si–H": 1, "N–H": 1}, "made": {"Si–Si": 1, "Si–N": 2, "Si–H": 1}}, "lasting_change_in_the_film_eV": 1.64}}}, "doubts": ["Some of these results are doubtful; see the notes after them."], "notes_on_the_results": {"doubts": ["In cell 2 the guest leaves the film damaged, so a lower way probably exists, which may be a collective one."]}, "run_times": ["further relaxations at one charge, in r²SCAN at the searches' cutoff, in our DFT code, 2 runs (125 atoms): 77 to 83 s each on one H100.", "a stretch of the search for hops, in r²SCAN at the searches' cutoff, in our DFT code, 7 runs (125 atoms): 341 to 1,568 s each on one H100.", "searches for saddles and their ends with a learned potential, and not DFT, 6 runs (125 atoms): 462 to 693 s each on one shared H100.", "saddles from proposed paths, in r²SCAN at the searches' cutoff, in our DFT code, 3 runs (125 atoms): 76 to 241 s each on one H100.", "bands that could complete a lower chain, in r²SCAN at the searches' cutoff, in our DFT code, 3 runs (125 atoms): 82 to 93 s each on one H100.", "relaxations of the film with the guest taken out, in r²SCAN at the searches' cutoff, in our DFT code, 3 runs (124 atoms): 177 to 211 s each on 4 vCPUs (AMD EPYC 9755).", "single points in r²SCAN, with the search for lower states, in our DFT code, 9 runs (124 to 125 atoms): 79 to 735 s each on 8 vCPUs (AMD EPYC 9755).", "single points in r²SCAN, then r²SCAN+rVV10, then PBEsol, with the search for lower states, in our DFT code, 4 runs (125 atoms): 143 to 208 s each on 8 vCPUs (AMD EPYC 9755).", "single points in HSE06, then DD-PBE0, with the search for lower states, in our DFT code, 4 runs (125 atoms): 26 to 33 s each on one H100."]}